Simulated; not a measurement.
{"material": "amorphous Al₀.₉Ca₀.₁O₁.₄₅ on GaN", "family": "amorphous insulators on GaN and silicon carbide", "design": {"channel": "GaN", "host": "Al", "guest": "Ca", "share": 0.1, "nitrogen": 0}, "what": "one cell of amorphous Al₀.₉Ca₀.₁O₁.₄₅", "formula": "Al46Ca5O74", "method": "Quenched from the melt with the learned potential PET-MAD, which also gave the vibrations, and relaxed with its cell in r²SCAN (our DFT code). The gap with vibrations is from one snapshot, so its difference from the gap at rest is noisy. A gap is at Γ. It passes over one filled level for every 20 anions, and up to as many empty ones that are spread over fewer than ten atoms. Our DFT code is version 0.2.0, and VASP is version 6.6.1, in our patched build r10. PET-MAD gives forces in two ways, as the gradient of its energy and by a quicker direct prediction, which needn't agree with it. This cell was quenched with the gradient, and the glasses in the method's own check against measurements with the direct forces. The optical permittivity is from r²SCAN in VASP.", "check_against_measurements": {"summary": "Barriers for holes were compared with 18 photoemission values from three groups, mostly of simple oxides on GaN. A change of insulator within one group's values was 0.63 eV off, against 1.03 eV for predicting no change, but among the metal oxides alone it was hardly better than predicting no change. Barriers for electrons failed the same check (1.6 eV off, no better than no change), and oxynitrides, the interface's own dipole and the other properties are unchecked.", "properties": {"barrier for holes": {"bar": "missed, with an error in a change of 0.63 eV, where 0.5 was allowed and predicting no change gives 1.03", "least_change_taken_as_resolved": "0.65 eV"}}, "failed": {"barrier for electrons": "an error in a change of 1.63 eV, against a bar of 0.50 and 1.60 for predicting no change"}}, "known_limit": "Against 12 measured cases on GaN and SiC, ten of this method's conduction edges were within about 0.8 eV, as often high as low. MgO's was about 3 eV too low, and that of an oxide of Al and Ti 1.5 eV too high. So a change in the barrier for electrons between insulators was no better than predicting none.", "caveats": ["By our own rule, a cell is partly crystallised if its cations' strongest Bragg peak is over half a perfect crystal's. Glassy ones have 0.15 to 0.4 of it, and some lie between.", "The hybrid's gaps of these glasses can miss those of real films by about 2 eV either way. Silica's is 9.9 eV against a measured 8.9 (Afanas'ev and Stesmans, 2000), and MgO's barriers on GaN are 2.3 eV for holes and 0.1 for electrons, against a measured 1.2 and 2.8 (Supardan and colleagues, 2019)."], "quench_ps": 13.8, "partly_crystallised": false, "density_g_cm3": 2.898, "optical_permittivity_zz": 2.67, "gap_ev": {"r2scan": 4.441, "hse06": 5.494, "dielectric_dependent_pbe0": 7.461, "dielectric_dependent_pbe0_with_vibrations": 7.28}, "cations": {"Al": {"anions_around": 4.391, "median_bond_angstrom": 1.798}, "Ca": {"anions_around": 5.8, "median_bond_angstrom": 2.422}}, "largest_force_left_ev_angstrom": 0.042, "structure_from_learned_potential": {"lattice_angstrom": [[11.469, 0.0, 0.0], [0.0, 11.469, 0.0], [0.0, 0.0, 11.469]], "sites_fractional": [["O", 0.5605, 0.3948, 0.6955], ["O", 0.3984, 0.5806, 0.7387], ["Al", 0.6713, 0.2992, 0.0233], ["O", 0.2663, 0.0557, 0.3527], ["Al", 0.0895, 0.425, 0.3537], ["O", 0.831, 0.1897, 0.3295], ["O", 0.0117, 0.0355, 0.0479], ["Al", 0.5442, 0.3832, 0.5403], ["Al", 0.986, 0.6609, 0.0736], ["O", 0.8678, 0.551, 0.0803], ["O", 0.231, 0.0839, 0.1342], ["O", 0.6039, 0.2332, 0.8918], ["Al", 0.7587, 0.5379, 0.4582], ["Al", 0.0627, 0.6392, 0.3487], ["O", 0.7443, 0.7735, 0.0154], ["Al", 0.5031, 0.9051, 0.6297], ["O", 0.5405, 0.8013, 0.0772], ["Ca", 0.6007, 0.6071, 0.703], ["O", 0.2375, 0.1546, 0.5429], ["Al", 0.1124, 0.885, 0.4552], ["O", 0.3721, 0.1669, 0.8709], ["O", 0.758, 0.1677, 0.0565], ["O", 0.1622, 0.3663, 0.8228], ["Al", 0.8856, 0.1002, 0.9778], ["O", 0.1724, 0.303, 0.3961], ["O", 0.9636, 0.8187, 0.0668], ["Al", 0.8561, 0.5116, 0.8991], ["O", 0.7744, 0.2833, 0.7149], ["O", 0.9535, 0.1819, 0.8594], ["O", 0.8201, 0.047, 0.7297], ["O", 0.0458, 0.0278, 0.4661], ["Al", 0.6619, 0.9116, 0.0379], ["Al", 0.7579, 0.0194, 0.5841], ["O", 0.1581, 0.2202, 0.9998], ["O", 0.9559, 0.2394, 0.1014], ["O", 0.63, 0.9747, 0.6752], ["Al", 0.4671, 0.7837, 0.2089], ["Al", 0.2752, 0.3029, 0.5178], ["O", 0.5943, 0.9865, 0.9124], ["O", 0.399, 0.9193, 0.2278], ["Al", 0.1096, 0.4199, 0.6931], ["O", 0.4067, 0.4975, 0.9711], ["Al", 0.9937, 0.8511, 0.2164], ["Ca", 0.3895, 0.2592, 0.2172], ["O", 0.124, 0.8829, 0.299], ["O", 0.5025, 0.1341, 0.3042], ["Al", 0.8278, 0.7823, 0.6395], ["O", 0.7715, 0.8131, 0.7816], ["Al", 0.0464, 0.7197, 0.7904], ["O", 0.4468, 0.1006, 0.0677], ["Al", 0.3298, 0.5723, 0.2948], ["O", 0.1303, 0.6257, 0.0512], ["Al", 0.4165, 0.6227, 0.8821], ["Al", 0.3103, 0.0238, 0.4996], ["O", 0.1926, 0.7522, 0.7685], ["O", 0.5678, 0.6532, 0.8828], ["O", 0.4182, 0.3239, 0.4801], ["O", 0.3466, 0.6869, 0.1886], ["O", 0.8237, 0.6432, 0.5518], ["O", 0.6438, 0.9739, 0.1767], ["O", 0.6138, 0.564, 0.1109], ["Al", 0.6199, 0.6873, 0.0165], ["Al", 0.4852, 0.4687, 0.0977], ["O", 0.9858, 0.3245, 0.6688], ["O", 0.3365, 0.7416, 0.9436], ["O", 0.8923, 0.943, 0.2852], ["Al", 0.9358, 0.0682, 0.3612], ["Al", 0.2452, 0.956, 0.2234], ["O", 0.0076, 0.4153, 0.2319], ["O", 0.0518, 0.1392, 0.2796], ["O", 0.0706, 0.735, 0.4674], ["Al", 0.7773, 0.2459, 0.4661], ["Ca", 0.3572, 0.3773, 0.8018], ["O", 0.398, 0.4577, 0.2239], ["Al", 0.2476, 0.7168, 0.0689], ["Al", 0.1475, 0.1416, 0.4044], ["Al", 0.8935, 0.1822, 0.7103], ["O", 0.8063, 0.8837, 0.5325], ["O", 0.8074, 0.5129, 0.7497], ["O", 0.8623, 0.1492, 0.5493], ["O", 0.9657, 0.4082, 0.9482], ["Ca", 0.3021, 0.6995, 0.6133], ["O", 0.1816, 0.5477, 0.3163], ["O", 0.8055, 0.9675, 0.9477], ["Al", 0.5211, 0.6684, 0.4483], ["Al", 0.9895, 0.6355, 0.5664], ["O", 0.0119, 0.8568, 0.8659], ["Al", 0.9391, 0.4017, 0.1015], ["Al", 0.8687, 0.8147, 0.9232], ["O", 0.6261, 0.2615, 0.4858], ["O", 0.0078, 0.5259, 0.4464], ["O", 0.6825, 0.0492, 0.4509], ["Al", 0.507, 0.1175, 0.9251], ["O", 0.2355, 0.4088, 0.6123], ["O", 0.1892, 0.8575, 0.0987], ["O", 0.7226, 0.4139, 0.926], ["O", 0.0535, 0.5624, 0.6878], ["O", 0.6016, 0.5323, 0.497], ["O", 0.3793, 0.6216, 0.4298], ["O", 0.2228, 0.9731, 0.9106], ["O", 0.4592, 0.0245, 0.5278], ["Al", 0.0866, 0.15, 0.1252], ["Al", 0.5524, 0.1255, 0.4458], ["Al", 0.8253, 0.2245, 0.1834], ["O", 0.8084, 0.3978, 0.5074], ["Al", 0.2754, 0.1083, 0.978], ["O", 0.762, 0.5681, 0.3149], ["O", 0.934, 0.6557, 0.9021], ["O", 0.5327, 0.7617, 0.5702], ["O", 0.9731, 0.7592, 0.6623], ["O", 0.2459, 0.8897, 0.5262], ["O", 0.396, 0.8761, 0.7312], ["O", 0.561, 0.746, 0.3235], ["Al", 0.5035, 0.0311, 0.1927], ["Al", 0.6618, 0.3403, 0.7976], ["O", 0.7767, 0.3677, 0.1523], ["Ca", 0.715, 0.8801, 0.3494], ["Al", 0.8544, 0.4035, 0.657], ["Al", 0.7141, 0.9622, 0.8069], ["Al", 0.2895, 0.8508, 0.8347], ["Al", 0.0608, 0.2917, 0.9038], ["Al", 0.0902, 0.9146, 0.9858], ["Al", 0.747, 0.5208, 0.1775], ["O", 0.9833, 0.6964, 0.2364], ["O", 0.5456, 0.3294, 0.103]]}, "structure_after_r2scan": {"lattice_angstrom": [[11.673, -0.094, 0.057], [-0.094, 11.242, -0.137], [0.057, -0.137, 11.465]], "sites_fractional": [["O", 0.5669, 0.3983, 0.6992], ["O", 0.3995, 0.5771, 0.7411], ["Al", 0.6686, 0.2947, 0.0203], ["O", 0.269, 0.0601, 0.3519], ["Al", 0.0945, 0.4241, 0.3462], ["O", 0.8267, 0.1892, 0.3285], ["O", 0.0141, 0.0357, 0.0489], ["Al", 0.5472, 0.3855, 0.5458], ["Al", 0.987, 0.6599, 0.0733], ["O", 0.8673, 0.551, 0.0819], ["O", 0.2316, 0.0938, 0.1326], ["O", 0.6014, 0.2315, 0.8868], ["Al", 0.7579, 0.537, 0.4576], ["Al", 0.0637, 0.6401, 0.3456], ["O", 0.7456, 0.7744, 0.0172], ["Al", 0.4982, 0.9061, 0.6327], ["O", 0.5428, 0.8025, 0.0789], ["Ca", 0.6016, 0.613, 0.704], ["O", 0.2403, 0.1652, 0.5424], ["Al", 0.117, 0.8885, 0.4544], ["O", 0.3711, 0.168, 0.8856], ["O", 0.7524, 0.1653, 0.0529], ["O", 0.1618, 0.3601, 0.8117], ["Al", 0.8901, 0.1038, 0.9811], ["O", 0.1828, 0.3079, 0.3881], ["O", 0.9655, 0.8196, 0.07], ["Al", 0.8555, 0.5082, 0.9008], ["O", 0.7748, 0.2773, 0.7082], ["O", 0.953, 0.1798, 0.8554], ["O", 0.8193, 0.0422, 0.7228], ["O", 0.0532, 0.0325, 0.469], ["Al", 0.6655, 0.9156, 0.0393], ["Al", 0.7517, 0.0117, 0.5822], ["O", 0.1485, 0.2246, 0.9986], ["O", 0.9457, 0.2315, 0.1008], ["O", 0.6276, 0.9714, 0.6778], ["Al", 0.4659, 0.7839, 0.2082], ["Al", 0.277, 0.3162, 0.5139], ["O", 0.5984, 0.9849, 0.9141], ["O", 0.4004, 0.922, 0.2273], ["Al", 0.1061, 0.4198, 0.6874], ["O", 0.4095, 0.4972, 0.9726], ["Al", 0.9948, 0.8542, 0.2212], ["Ca", 0.3915, 0.252, 0.2139], ["O", 0.1273, 0.8853, 0.2972], ["O", 0.5047, 0.1364, 0.3117], ["Al", 0.8313, 0.7803, 0.6401], ["O", 0.7713, 0.8084, 0.7815], ["Al", 0.0436, 0.7171, 0.7877], ["O", 0.4654, 0.1011, 0.0774], ["Al", 0.3292, 0.5721, 0.2921], ["O", 0.1288, 0.6271, 0.0468], ["Al", 0.4189, 0.6239, 0.8841], ["Al", 0.3107, 0.0301, 0.5003], ["O", 0.1895, 0.7457, 0.768], ["O", 0.5675, 0.6539, 0.8847], ["O", 0.4202, 0.3325, 0.4907], ["O", 0.3454, 0.6867, 0.1854], ["O", 0.8283, 0.6367, 0.5553], ["O", 0.6513, 0.9744, 0.1825], ["O", 0.6155, 0.5644, 0.1122], ["Al", 0.6218, 0.687, 0.0179], ["Al", 0.4866, 0.4677, 0.0983], ["O", 0.9828, 0.3213, 0.6638], ["O", 0.3351, 0.7424, 0.9423], ["O", 0.897, 0.9453, 0.2955], ["Al", 0.9352, 0.0758, 0.3769], ["Al", 0.2489, 0.9608, 0.2202], ["O", 0.0181, 0.4128, 0.2219], ["O", 0.0504, 0.1457, 0.2851], ["O", 0.0688, 0.7379, 0.4659], ["Al", 0.7721, 0.2409, 0.466], ["Ca", 0.3581, 0.3765, 0.806], ["O", 0.3973, 0.455, 0.2218], ["Al", 0.2473, 0.7167, 0.0677], ["Al", 0.1516, 0.146, 0.4035], ["Al", 0.8946, 0.1785, 0.7062], ["O", 0.7997, 0.8741, 0.5306], ["O", 0.8035, 0.5072, 0.7536], ["O", 0.8641, 0.1402, 0.5364], ["O", 0.9653, 0.4067, 0.9487], ["Ca", 0.301, 0.6861, 0.6134], ["O", 0.1828, 0.5522, 0.3122], ["O", 0.8085, 0.9689, 0.946], ["Al", 0.5195, 0.6673, 0.4471], ["Al", 0.9903, 0.6351, 0.5633], ["O", 0.0099, 0.8559, 0.8665], ["Al", 0.9346, 0.3985, 0.1022], ["Al", 0.8685, 0.8137, 0.9237], ["O", 0.6252, 0.2599, 0.4928], ["O", 0.0112, 0.5233, 0.4417], ["O", 0.6774, 0.0437, 0.4528], ["Al", 0.506, 0.1147, 0.9312], ["O", 0.2252, 0.4289, 0.5993], ["O", 0.1925, 0.8612, 0.0959], ["O", 0.7271, 0.4092, 0.9291], ["O", 0.043, 0.5609, 0.6883], ["O", 0.6035, 0.5335, 0.4974], ["O", 0.38, 0.6177, 0.4283], ["O", 0.2152, 0.9728, 0.9066], ["O", 0.4563, 0.028, 0.5348], ["Al", 0.0828, 0.1554, 0.13], ["Al", 0.5517, 0.1227, 0.4516], ["Al", 0.8151, 0.2198, 0.1838], ["O", 0.8071, 0.3961, 0.5052], ["Al", 0.2589, 0.1125, 0.9728], ["O", 0.7599, 0.576, 0.3165], ["O", 0.9323, 0.6539, 0.9023], ["O", 0.5272, 0.7608, 0.5716], ["O", 0.9745, 0.7628, 0.6611], ["O", 0.2477, 0.8924, 0.5247], ["O", 0.3927, 0.8771, 0.7345], ["O", 0.5565, 0.7467, 0.3225], ["Al", 0.5129, 0.0308, 0.1992], ["Al", 0.667, 0.3403, 0.7959], ["O", 0.7776, 0.3683, 0.158], ["Ca", 0.72, 0.8728, 0.3448], ["Al", 0.8545, 0.4031, 0.6537], ["Al", 0.7148, 0.9605, 0.8069], ["Al", 0.2852, 0.8481, 0.8338], ["Al", 0.0594, 0.2929, 0.8981], ["Al", 0.0878, 0.9112, 0.9878], ["Al", 0.7462, 0.5233, 0.1784], ["O", 0.984, 0.696, 0.2364], ["O", 0.5486, 0.3294, 0.1031]]}, "run_times": ["r²SCAN and HSE06 on the channel's crystal in our DFT code (4 atoms): 11 s on 16 vCPUs (Intel Xeon).", "melt and quench of the insulator on the channel with PET-MAD, 10 runs (302 atoms): 828 to 2,886 s each on 16 vCPUs (AMD EPYC, Intel Xeon).", "r²SCAN relaxation of the stack in our DFT code, 10 runs (392 atoms): 295 to 437 s each on 16 vCPUs (AMD EPYC, Intel Xeon).", "melt, quench and vibrations of the glass with PET-MAD, on its energy's gradient, 6 runs (125 atoms): 2,494 to 4,776 s each on 4 vCPUs (AMD EPYC, Intel Xeon).", "r²SCAN relaxation of the glass in our DFT code, 6 runs (125 atoms): 129 to 292 s each on 16 vCPUs (AMD EPYC, Intel Xeon).", "levels of the glass in our DFT code, once with HSE06 and twice with dielectric-dependent PBE0, 6 runs (125 atoms): 138 to 217 s each on 16 vCPUs (AMD EPYC)."]}